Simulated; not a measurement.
{"formula": "Ca3IrCu", "space_group": "Pmmn", "property": "Mössbauer parameters", "of": {"nucleus": "193Ir"}, "method": {"name": "r²SCAN", "program": "dft", "known_error": "These runs use's own PAW data, which differ from the ground state's."}, "notes": ["Spin–orbit coupling is left out, which can move the gradients at and beside Ir. In our tests it moved some heavy elements' by next to nothing, and Bi's in Bi₂Se₃ by over half."], "structure": {"origin_choice": 2, "cell": {"a": 4.318, "b": 8.95, "c": 6.464}, "sites": [["Ca", "2a", 0.25, 0.25, 0.2343], ["Ca", "4e", 0.25, 0.0533, 0.7112], ["Ir", "2b", 0.25, 0.75, 0.461], ["Cu", "2b", 0.25, 0.75, 0.0841]], "relaxed_in": "r²SCAN", "starting_structure": "a calculated one from the Alexandria database"}, "values": {"sites": {"Ir": {"isomer_shift_mm_per_s": 2.08, "quadrupole_splitting_mm_per_s": 1.89, "Vzz_1e21_V_per_m2": 11.9, "asymmetry": 0.44, "Vzz_axis": "along a"}}}, "ground_state": {"method": "r²SCAN", "program": "dft", "energy_above_hull_meV_per_atom": 48, "magnetic_order": "none"}, "notes_on_the_results": {"notes": ["The parameters are for atoms at rest. Velocities are for the γ ray of 73 keV. The splitting has the sign of eQVzz, for the ground level's tabulated quadrupole moment Q of +751 mb (Stone, IAEA, INDC(NDS)-0833, 2021).", "By Löwdin's projections in the DFT code, Ir's d orbitals hold 8.40 electrons, and dxy + dx²−y² − (dxz + dyz)/2 − dz² is −0.05, with z along the axis of Vzz. These counts move charge from anions to cations, so they compare only between sites with like neighbours, and to about 0.03 electron. A positive imbalance makes Vzz more positive, but uneven p orbitals, which aren't counted, often outweigh it.", "The isomer shift is against Ir metal, from the density at the nucleus by a straight line that is fitted to the measured shifts of 7 sites. So few sites make the known error itself unsure, and five of them are complex ions, which we calculated in salts of our own choice."]}, "run_times": {"this_property": ["r²SCAN single point with electric field gradients (10 atoms, 1,638 k-points): 6.8 min on 4 vCPUs (Intel Xeon).", "r²SCAN single point with electric field gradients on a coarser k-mesh as a check (10 atoms, 700 k-points): 2.8 min on 4 vCPUs (Intel Xeon).", "r²SCAN single point (10 atoms, 360 k-points): 39 s on 4 vCPUs (AMD EPYC).", "Together these used 41 vCPU-minutes."]}}